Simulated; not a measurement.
{"formula": "Ba2Fe(HP2O7)(P2O7)", "space_group": "P1", "property": "magnetic ground state among collinear orders", "method": {"name": "r²SCAN+U (U = 2.5 eV on Fe)", "program": "dft", "known_error": "On oxides and halides with a U in our tests, it told rightly whether a magnet has a net moment or is an antiferromagnet in 158 of 184, missed measured ordered moments by 0.3 μB on average, and gave an order to 10 of 11 that really have none. Its competing phases and elements may have used any of our builds. Put on one zero, their energies agreed within 0.13 meV per atom in nine of ten, but about one magnetic run in fifty ended in another state."}, "notes": ["The moments are spins alone, and a site's is that within a sphere whose radius is about 0.4 of its atom's shortest bond.", "A label such as O2 counts that element's sites, in the structure's order.", "In our tests on oxides, the gap in r²SCAN with a U missed measured ones by 0.5 eV on average, and was about as often too wide as too narrow."], "caution": "Some of these results are doubtful; see the notes after them.", "values": {"magnetic_order": "ferromagnetic", "kind_of_order_is_decided_in_this_method": false, "net_moment_μB_per_formula_unit": 5.0, "magnetisation_T": 0.21, "site_moments_μB": {"Fe": 4.07, "O2": 0.07, "O3": 0.06, "O4": 0.06, "O11": 0.08, "O12": 0.07, "O13": 0.06}, "list_of_orders": [{"order": "spins opposed in all of the Fe–Fe pairs at 4.84 Å, all at 7.59 Å and all at 8.65 Å", "energy_meV_per_magnetic_atom": -0.9}, {"order": "spins opposed in all of the Fe–Fe pairs at 4.84 Å, none at 7.59 Å and all at 8.65 Å", "energy_meV_per_magnetic_atom": -0.8}, {"order": "spins opposed in all of the Fe–Fe pairs at 4.84 Å, all at 7.59 Å and none at 8.65 Å", "energy_meV_per_magnetic_atom": -0.8}, {"order": "spins opposed in all of the Fe–Fe pairs at 4.84 Å, none at 7.59 Å and none at 8.65 Å", "energy_meV_per_magnetic_atom": -0.8}, {"order": "parallel spins", "energy_meV_per_magnetic_atom": 0}]}, "structure": {"cell": {"a": 4.843, "b": 7.591, "c": 8.648, "alpha": 108.15, "beta": 97.32, "gamma": 105.78}, "sites": [["Ba", "1a", 0, 0, 0], ["Ba", "1a", 0.2981, 0.9473, 0.4812], ["Fe", "1a", 0.1435, 0.4686, 0.7335], ["H", "1a", 0.1795, 0.4936, 0.2275], ["P", "1a", 0.5316, 0.6401, 0.1096], ["P", "1a", 0.599, 0.283, 0.8776], ["P", "1a", 0.6937, 0.6537, 0.5942], ["P", "1a", 0.7669, 0.2935, 0.3585], ["O", "1a", 0.3137, 0.6248, 0.2269], ["O", "1a", 0.3702, 0.6024, 0.6014], ["O", "1a", 0.4083, 0.3064, 0.7353], ["O", "1a", 0.4058, 0.6762, 0.9562], ["O", "1a", 0.4704, 0.1371, 0.2709], ["O", "1a", 0.4876, 0.0778, 0.8786], ["O", "1a", 0.5587, 0.4248, 0.05], ["O", "1a", 0.7249, 0.5082, 0.4232], ["O", "1a", 0.8043, 0.8583, 0.5908], ["O", "1a", 0.8211, 0.7954, 0.2052], ["O", "1a", 0.8873, 0.2615, 0.5181], ["O", "1a", 0.8855, 0.634, 0.739], ["O", "1a", 0.9239, 0.3408, 0.8756], ["O", "1a", 0.9796, 0.3128, 0.2463]], "relaxed_in": "r²SCAN+U (U = 2.5 eV on Fe)", "starting_structure": "a calculated one from the Alexandria database"}, "ground_state": {"method": "r²SCAN+U", "program": "dft", "energy_above_hull_meV_per_atom": 0}, "notes_on_the_results": {"notes": ["By their coarse meshes of k-points, the list's energies can be several meV off.", "The lowest orders that were compared lie within 1 meV per magnetic atom of each other, so in this method the crystal would order only below about 10 K, if at all, unless other pairs of spins couple more strongly.", "The magnetic order is undecided, since the lowest states are too close to rank with confidence. One of them has opposed spins and no net moment, and the values are for another.", "No state is clearly lower than this one, of those found from nine collinear starts. The list's distances and energies, per Fe, are from rougher runs with fewer k-points, on the structure relaxed from parallel spins. With the full k-points, and relaxed only where that promised a gain, the best other state lies 0.8 meV per Fe lower. That is so slight that parallel spins are shown by convention. The gap depends on the order: in r²SCAN+U and on the same k-points, another state, with opposed spins and no net moment, has a gap that is 0.05 eV wider. The list leaves out further states, from 0.0 up."]}}